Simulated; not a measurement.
{"material": "amorphous B₆₈C₃₂ at 1.972 g/cm³", "nominal_atomic_percent": {"B": 68.0, "C": 32.0}, "how_its_cells_were_made": "Learned potentials (NEPs) cooled 6 melts of about 100 atoms (starting temperature 2600 to 3000 K) at 6.2 to 25 K/ps, at the stated density. Of several coolings of each, the amorphous one of lowest energy was annealed by the learned potential PET-MAD. The amorphous ones were 6 from NEP89. VASP, in r²SCAN+rVV10 without spin, then relaxed each glass's atoms at 0 K. Springs hindered gas molecules from forming while it was hot. The density is an input. So fast a quench leaves far more dangling bonds than a real film has, and the composition may really crystallise or unmix.", "cell": "Number 5 of 6. One cell's values scatter about the glass's.", "atoms_in_the_cell": {"B": 68, "C": 32}, "structure": {"method": "A learned potential's quench, last relaxed in r²SCAN+rVV10 by our DFT code.", "cubic_cell_side_angstrom": 9.805, "positions_angstrom": {"B": [[4.72, 1.39, 8.22], [4.82, 9.56, 3.87], [4.07, 8.02, 4.34], [8.72, 9.14, 9.36], [1.09, 5.11, 9.14], [3.78, 3.91, 4.89], [9.24, 0.47, 4.22], [7.03, 6.28, 7.41], [3.77, 6.81, 6.82], [4.91, 1.28, 1.23], [7.15, 4.84, 5.35], [3.28, 8.57, 1.75], [4.61, 3.67, 6.49], [4.99, 5.86, 1.2], [0.34, 8.57, 4.25], [5.84, 5.06, 6.62], [2.95, 9.47, 3.39], [4.78, 4.13, 1.96], [4.18, 5.37, 5.95], [0.03, 4.64, 6.4], [4.26, 0.07, 2.28], [9.05, 3.79, 1.13], [5.03, 0.99, 5.08], [6.15, 7.78, 7.61], [5.09, 2.82, 4.93], [0.17, 8.5, 7.58], [5.98, 4.43, 0.61], [8.53, 6.42, 6.62], [2.15, 4.86, 2.02], [9.67, 6.14, 8.47], [6.41, 8.1, 0.89], [1.97, 0.04, 4.72], [4.14, 8.29, 9.22], [9.22, 6.16, 4.24], [5.6, 5.91, 5.07], [8.11, 5.37, 8.5], [0.47, 6.43, 0.34], [9.55, 4.41, 8.08], [5.08, 4.02, 3.62], [5.55, 6.14, 8.16], [8.64, 0.54, 7.04], [6.84, 6.22, 2.84], [1.36, 7.96, 0.08], [8.46, 3.48, 9.12], [6.89, 8.85, 8.98], [1.01, 6.54, 5.98], [0.47, 3.49, 9.48], [7.77, 4.9, 0.36], [5.87, 0.9, 6.7], [6.66, 9.49, 7.47], [2.28, 4.54, 4.8], [1.0, 0.3, 8.11], [2.61, 5.55, 7.12], [0.78, 4.78, 1.02], [6.63, 3.54, 4.32], [3.64, 9.74, 5.05], [7.25, 3.29, 0.69], [4.76, 8.11, 2.68], [8.75, 7.94, 2.7], [8.05, 2.9, 2.27], [7.61, 2.04, 8.37], [5.76, 2.76, 1.23], [3.7, 5.14, 9.69], [3.98, 0.85, 6.37], [9.03, 5.66, 1.45], [8.49, 6.54, 9.79], [2.0, 6.75, 3.62], [6.32, 3.46, 6.14]], "C": [[6.29, 5.15, 3.89], [8.46, 6.45, 2.82], [4.48, 6.88, 5.36], [8.66, 5.32, 5.45], [1.73, 2.64, 8.85], [5.79, 7.1, 1.98], [1.54, 5.06, 6.09], [2.8, 3.53, 8.46], [0.75, 7.09, 4.52], [6.99, 2.27, 6.89], [3.26, 1.55, 7.48], [3.87, 2.9, 7.72], [7.75, 2.56, 3.72], [0.61, 0.11, 5.27], [0.05, 7.07, 7.16], [7.86, 0.42, 8.46], [2.57, 4.98, 8.61], [5.54, 9.16, 9.74], [3.01, 7.82, 3.14], [2.11, 5.23, 3.46], [5.02, 0.75, 9.61], [9.24, 9.18, 3.18], [5.19, 5.37, 9.44], [7.82, 7.98, 0.16], [0.44, 9.03, 9.09], [4.6, 7.58, 7.89], [2.02, 1.42, 8.22], [3.56, 4.88, 1.39], [0.24, 0.01, 6.73], [2.87, 8.25, 0.28], [7.9, 1.49, 6.05], [8.21, 1.57, 4.62]]}}, "density": {"method": "It's an input.", "g_per_cm3": 1.97}, "pressure": {"method": "The static pressure at that density, in r²SCAN+rVV10 by our DFT code.", "known_error": "It was within 1.5 GPa of VASP's in 19 films. It depends on the quench, and isn't a prediction of a deposited film's stress.", "gpa": -4.8}, "thermal_conductivity": {"method": "Calculated by the harmonic theory of Allen and Feldman, in r²SCAN+rVV10 without spin, by our plane-wave PAW DFT code. That relaxed the cell's atoms again at its volume, to 0.003 eV/Å, and found its force constants by perturbation theory, at 500 eV and the k-point (¼, ¼, ¼). They were interpolated to 4×4×4 wavevectors. The long-ranged forces of the Born charges are left out in this cell, where the filled and empty levels at that k-point, which may be a defect's, lie within 0.5 eV, and the levels there are smeared by 0.05 eV. A mode's diffusivity sums its couplings to the others by the heat flux, and we gave that sum's delta function a Gaussian's standard deviation of 2.2 meV, which is four spacings of the lower half of the modes. The modes have Bose–Einstein statistics, and the structure is frozen at every temperature. Anharmonicity, the long free paths of sound waves, any electrons' heat and a film's interfaces are left out.", "known_error": "It failed its check, and can read far too low. For 17 films of silicon nitride, silicon and carbon at room temperature, it gave a median 0.7 of the measured value, and 0.4 to 1.0 for eight in ten. It told them apart no better than one constant does. Hydrogenated silicon came out at a third of the measured value, and a bulk diamond-like carbon at under a tenth. Three carbon films read 0.8 to 1.5 at room temperature, and 0.4 to 0.9 at 100 K.", "cautions": ["Some of these results are doubtful; see the notes after them."], "at_300_k_w_per_m_k": 1.35, "along_x_y_and_z_at_300_k_w_per_m_k": [1.42, 1.17, 1.45], "by_temperature_w_per_m_k": {"100 K": 0.385, "150 K": 0.681, "200 K": 0.952, "250 K": 1.17, "300 K": 1.35, "400 K": 1.59, "500 K": 1.73, "600 K": 1.83}, "notes_on_the_results": {"cautions": ["In this cell, halving or doubling the Gaussian changes the value at 100 K by 20%."]}}, "run_times": ["r²SCAN+rVV10 relaxation, perturbation theory and Allen–Feldman sums in our DFT code (100 atoms): 291 s on 16 vCPUs (AMD EPYC)."]}